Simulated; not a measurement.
{"formula": "(H3O)In(HPO3)2", "space_group": "P6_3mc", "property": "phonon spectrum", "method": {"name": "harmonic phonons by finite displacements in r²SCAN+rVV10", "program": "Our DFT code for the forces and phonopy 4.13 for the interpolation, with our own scripts for the force constants and sums", "known_error": "In our tests of r²SCAN, 11 of 136 crystals with a measured structure had an imaginary mode, and in 7 crystals whose lowest mode was at 20i to 73i cm⁻¹, VASP's lay within 9 cm⁻¹ of it."}, "notes": ["The force constants are from frozen waves at 4 distinct wavevectors, on a superlattice that is at least 11 Å across.", "The LO–TO splitting is from Born charges and ε∞ found by perturbation theory in our DFT code with r²SCAN.", "The optical frequencies at Γ are without the shift of the longitudinal modes.", "The zone's boundary is listed only where a wave doubles the cell.", "The dispersion's lines are in the reciprocal axes of the conventional cell, and run from Γ up to the wave that doubles the primitive cell. A point with * is interpolated, which is least sure for the lowest branches, and can make a real mode imaginary. At ζ = 0 the longitudinal modes have their shift for that direction.", "A negative frequency is an imaginary one.", "The remaining notes are on the crystal's structure and ground state.", "The gap in r²SCAN+rVV10 is typically 20 to 30% too narrow, by our tests."], "caution": "Some of these results are doubtful; see the notes after them.", "structure": {"cell": {"a": 5.52, "c": 12.239}, "sites": [["In", "2b", "1/3", "2/3", 0], ["H", "2a", 0, 0, 0.0477], ["H", "2b", "1/3", "2/3", 0.7421], ["H", "6c", 0.2346, 0.7654, 0.3335], ["P", "2a", 0, 0, 0.4336], ["P", "2b", "1/3", "2/3", 0.6285], ["O", "2b", "1/3", "2/3", 0.3091], ["O", "6c", 0.1515, 0.8485, 0.8916], ["O", "6c", 0.4858, 0.5142, 0.5941]], "relaxed_in": "r²SCAN+rVV10", "starting_structure": "a measured one from the Crystallography Open Database"}, "values": {"has_imaginary_modes": true, "most_imaginary_frequency_cm-1": -520, "most_imaginary_at": "Γ", "highest_frequency_cm-1": 3399, "optical_frequencies_at_gamma_cm-1": [-520, -519, -69, -65, -57, -57, -49, -49, 33, 33, 56, 94, 94, 96, 96, 159, 160, 177, 177, 182, 182, 195, 196, 214, 231, 261, 261, 265, 266, 266, 274, 289, 289, 290, 290, 434, 434, 437, 437, 448, 448, 451, 451, 500, 500, 502, 502, 523, 542, 624, 643, 972, 993, 999, 1005, 1005, 1006, 1006, 1018, 1022, 1022, 1022, 1022, 1036, 1036, 1037, 1037, 1104, 1120, 1130, 1130, 1130, 1130, 1556, 1556, 1557, 1557, 2528, 2529, 2577, 2578, 3354, 3354, 3354, 3354, 3380, 3386], "highest_longitudinal_frequency_at_gamma_cm-1": 3387, "frequencies_at_zone_boundary_cm-1": {"A": [-519, -519, -67, -67, -54, -54, -54, -54, 25, 25, 25, 25, 39, 39, 95, 95, 95, 95, 163, 163, 179, 179, 179, 179, 196, 196, 230, 230, 263, 263, 263, 263, 276, 276, 289, 289, 289, 289, 436, 436, 436, 436, 449, 449, 449, 449, 501, 501, 501, 501, 543, 543, 642, 642, 994, 994, 1005, 1005, 1005, 1005, 1017, 1017, 1022, 1022, 1022, 1022, 1036, 1036, 1036, 1036, 1120, 1120, 1130, 1130, 1130, 1130, 1557, 1557, 1557, 1557, 2529, 2529, 2578, 2578, 3354, 3354, 3354, 3354, 3387, 3387], "M": [-464, -464, -169, -164, -52, -46, -14, 25, 82, 88, 97, 107, 109, 114, 120, 120, 142, 147, 148, 152, 163, 172, 174, 174, 188, 193, 214, 215, 244, 259, 259, 263, 298, 301, 305, 308, 310, 316, 430, 434, 445, 453, 453, 465, 482, 483, 494, 496, 498, 500, 530, 534, 618, 627, 960, 965, 983, 984, 1005, 1006, 1007, 1007, 1021, 1022, 1031, 1033, 1045, 1047, 1069, 1078, 1097, 1101, 1131, 1133, 1208, 1210, 1529, 1530, 1570, 1575, 2527, 2527, 2576, 2576, 3354, 3355, 3373, 3374, 3397, 3399], "L": [-464, -464, -167, -167, -50, -50, 17, 17, 89, 89, 96, 96, 111, 111, 121, 121, 144, 144, 150, 150, 168, 168, 174, 174, 190, 190, 214, 214, 251, 251, 261, 261, 299, 299, 310, 310, 311, 311, 432, 432, 449, 449, 459, 459, 482, 482, 496, 496, 497, 497, 532, 532, 623, 623, 963, 963, 984, 984, 1005, 1005, 1007, 1007, 1022, 1022, 1032, 1032, 1046, 1046, 1073, 1073, 1099, 1099, 1132, 1132, 1209, 1209, 1530, 1530, 1572, 1572, 2527, 2527, 2576, 2576, 3354, 3354, 3374, 3374, 3398, 3398]}, "dispersion_cm-1": {"(ζ, 0, 0)": {"ζ = 0": [-520, -519, -69, -65, -57, -57, -49, -40, 0, 0, 0, 33, 33, 56, 94, 96, 96, 126, 159, 160, 177, 177, 182, 195, 196, 214, 214, 231, 261, 263, 265, 266, 266, 274, 289, 289, 290, 333, 434, 434, 437, 439, 448, 448, 451, 451, 500, 502, 502, 509, 523, 542, 624, 643, 972, 993, 999, 1005, 1005, 1006, 1006, 1018, 1022, 1022, 1022, 1022, 1036, 1036, 1037, 1066, 1104, 1120, 1130, 1130, 1130, 1204, 1556, 1557, 1557, 1572, 2528, 2529, 2577, 2578, 3354, 3354, 3354, 3380, 3386, 3386], "ζ = 1/4*": [-494, -494, -110, -105, -46, -32, -14, 32, 32, 52, 62, 77, 81, 90, 96, 97, 117, 129, 156, 163, 173, 179, 188, 193, 194, 195, 202, 214, 251, 253, 261, 262, 284, 292, 297, 307, 308, 324, 431, 438, 440, 447, 448, 459, 459, 467, 498, 498, 502, 509, 526, 537, 621, 633, 965, 975, 991, 992, 1005, 1006, 1006, 1006, 1021, 1022, 1026, 1032, 1041, 1042, 1059, 1073, 1100, 1103, 1130, 1132, 1181, 1209, 1543, 1544, 1564, 1573, 2528, 2528, 2576, 2577, 3354, 3354, 3369, 3375, 3388, 3394], "ζ = 1/2": [-464, -464, -169, -164, -52, -46, -14, 25, 82, 88, 97, 107, 109, 114, 120, 120, 142, 147, 148, 152, 163, 172, 174, 174, 188, 193, 214, 215, 244, 259, 259, 263, 298, 301, 305, 308, 310, 316, 430, 434, 445, 453, 453, 465, 482, 483, 494, 496, 498, 500, 530, 534, 618, 627, 960, 965, 983, 984, 1005, 1006, 1007, 1007, 1021, 1022, 1031, 1033, 1045, 1047, 1069, 1078, 1097, 1101, 1131, 1133, 1208, 1210, 1529, 1530, 1570, 1575, 2527, 2527, 2576, 2576, 3354, 3355, 3373, 3374, 3397, 3399]}, "(ζ, ζ, 0)": {"ζ = 0": [-520, -519, -69, -65, -57, -57, -49, -40, 0, 0, 0, 33, 33, 56, 94, 96, 96, 126, 159, 160, 177, 177, 182, 195, 196, 214, 214, 231, 261, 263, 265, 266, 266, 274, 289, 289, 290, 333, 434, 434, 437, 439, 448, 448, 451, 451, 500, 502, 502, 509, 523, 542, 624, 643, 972, 993, 999, 1005, 1005, 1006, 1006, 1018, 1022, 1022, 1022, 1022, 1036, 1036, 1037, 1066, 1104, 1120, 1130, 1130, 1130, 1204, 1556, 1557, 1557, 1572, 2528, 2529, 2577, 2578, 3354, 3354, 3354, 3380, 3386, 3386], "ζ = 1/3*": [-456, -456, -162, -155, -48, -48, 57, 73, 73, 84, 84, 88, 114, 114, 120, 121, 121, 132, 143, 143, 161, 172, 194, 194, 203, 203, 203, 203, 245, 245, 270, 270, 289, 293, 295, 295, 321, 321, 440, 440, 441, 451, 468, 468, 482, 482, 491, 492, 495, 495, 534, 534, 617, 625, 961, 961, 981, 983, 1005, 1005, 1007, 1007, 1025, 1025, 1031, 1034, 1058, 1058, 1069, 1069, 1095, 1095, 1135, 1136, 1207, 1207, 1527, 1527, 1571, 1571, 2527, 2527, 2576, 2576, 3358, 3358, 3373, 3373, 3396, 3397], "ζ = 1/2": [-464, -464, -169, -164, -52, -46, -14, 25, 82, 88, 97, 107, 109, 114, 120, 120, 142, 147, 148, 152, 163, 172, 174, 174, 188, 193, 214, 215, 244, 259, 259, 263, 298, 301, 305, 308, 310, 316, 430, 434, 445, 453, 453, 465, 482, 483, 494, 496, 498, 500, 530, 534, 618, 627, 960, 965, 983, 984, 1005, 1006, 1007, 1007, 1021, 1022, 1031, 1033, 1045, 1047, 1069, 1078, 1097, 1101, 1131, 1133, 1208, 1210, 1529, 1530, 1570, 1575, 2527, 2527, 2576, 2576, 3354, 3355, 3373, 3374, 3397, 3399]}, "(0, 0, ζ)": {"ζ = 0": [-520, -519, -69, -65, -57, -57, -49, -49, 0, 0, 0, 33, 33, 56, 94, 94, 96, 96, 160, 166, 177, 177, 182, 182, 195, 196, 230, 231, 261, 261, 266, 266, 274, 278, 289, 289, 290, 290, 434, 434, 437, 437, 448, 448, 451, 451, 500, 500, 502, 502, 542, 543, 642, 643, 993, 995, 1005, 1005, 1006, 1006, 1014, 1018, 1022, 1022, 1022, 1022, 1036, 1036, 1037, 1037, 1120, 1121, 1130, 1130, 1130, 1130, 1556, 1556, 1557, 1557, 2529, 2529, 2578, 2578, 3354, 3354, 3354, 3354, 3386, 3387], "ζ = 1/4*": [-519, -519, -69, -66, -56, -56, -51, -51, 14, 14, 21, 31, 31, 51, 94, 94, 96, 96, 161, 165, 177, 177, 182, 182, 196, 196, 230, 231, 261, 261, 265, 265, 274, 277, 289, 289, 290, 290, 435, 435, 437, 437, 449, 449, 450, 450, 501, 501, 502, 502, 542, 543, 642, 643, 993, 995, 1005, 1005, 1005, 1005, 1015, 1017, 1022, 1022, 1022, 1022, 1036, 1036, 1037, 1037, 1120, 1121, 1130, 1130, 1130, 1130, 1556, 1556, 1557, 1557, 2529, 2529, 2578, 2578, 3354, 3354, 3354, 3354, 3387, 3387], "ζ = 1/2": [-519, -519, -67, -67, -54, -54, -54, -54, 25, 25, 25, 25, 39, 39, 95, 95, 95, 95, 163, 163, 179, 179, 179, 179, 196, 196, 230, 230, 263, 263, 263, 263, 276, 276, 289, 289, 289, 289, 436, 436, 436, 436, 449, 449, 449, 449, 501, 501, 501, 501, 543, 543, 642, 642, 994, 994, 1005, 1005, 1005, 1005, 1017, 1017, 1022, 1022, 1022, 1022, 1036, 1036, 1036, 1036, 1120, 1120, 1130, 1130, 1130, 1130, 1557, 1557, 1557, 1557, 2529, 2529, 2578, 2578, 3354, 3354, 3354, 3354, 3387, 3387]}}, "density_of_states": {"bin_width_cm-1": 200, "percent_of_modes": [22, 14, 16, 2, 4, 19, 1, 4, 0, 0, 0, 0, 4, 0, 0, 0, 7], "percent_imaginary": 7.2}, "mean_frequency_cm-1": null, "zero_point_energy_meV_per_atom": null, "vibrational_entropy_J_per_K_mol_atoms": null, "isochoric_heat_capacity_J_per_K_mol_atoms": null}, "ground_state": {"method": "r²SCAN+rVV10", "program": "our DFT code", "energy_above_hull_meV_per_atom": 55, "magnetic_order": "none"}, "notes_on_the_results": {"notes": ["There are imaginary modes at 4 of the 4 wavevectors that were calculated. The lowest calculated mode is 520i cm⁻¹ at Γ. It has 87% of its kinetic energy on H and 13% on O, and moves the atoms mostly perpendicular to c. H moves furthest. So the crystal would distort at 0 K, unless zero-point motion prevents it. Heat can make such a structure stable, which harmonic phonons can't show.", "The sums over the modes don't count as values, since they need every mode to be real. With every imaginary mode, which is 7.2% of all, taken as a real one of the same size, the sums over the zone give a mean frequency of 830 cm⁻¹, a zero-point energy of 154.3 meV per atom, and at 298 K an entropy of 16.6 and a heat capacity of 13.6 J/(K·mol of atoms). The lowest gap in the spectrum runs from 231 to 241 cm⁻¹.", "The remaining notes are on the crystal's structure and ground state.", "Its cell's c ends 7% shorter than in the measured structure from which it began. The calculation leaves out thermal and zero-point expansion."]}, "run_times": {"this_property": ["Our DFT code, r²SCAN+rVV10 single point (30 atoms, 32 k-points): 21 s on 4 vCPUs (AMD EPYC).", "Our DFT code, r²SCAN+rVV10 single point, 90 runs: from 7 s (30 atoms, 32 k-points) to 21 s (60 atoms, 16 k-points) on 16 vCPUs, summing to 20 min.", "Our DFT code, r²SCAN DFPT permittivity and Born charges with their ground state (30 atoms, 32 k-points, further k-points of its own for the field's response): 17 s on 16 vCPUs (AMD EPYC).", "phonopy, phonon spectrum and thermal properties from given force constants (30 atoms): 6 s on 4 vCPUs (AMD EPYC).", "phonopy, phonon density of states from given force constants (30 atoms): 3 s on 4 vCPUs (AMD EPYC).", "phonopy, phonon dispersion from given force constants (30 atoms): 2 s on 4 vCPUs (AMD EPYC).", "Together these used 5.4 vCPU-hours."]}}